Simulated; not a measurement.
{"formula": "Ca2AuGe", "space_group": "P4/mmm", "property": "Mössbauer parameters", "of": {"nucleus": "197Au"}, "method": {"name": "r²SCAN", "program": "dft", "known_error": "Those of linear gold(I) were 11 to 38% too small, and those of square-planar gold(III) up to 1.9 mm/s off, most of all where the measured one is near zero."}, "notes": ["Spin–orbit coupling is left out, which can move the gradients at and beside Au. In our tests it moved some heavy elements' by next to nothing, and Bi's in Bi₂Se₃ by over half.", "The line was fitted to shifts from −1.47 to +2.45 mm/s, so one outside that range may be further off."], "structure": {"cell": {"a": 5.224, "c": 3.452}, "sites": [["Ca", "2e", 0, 0.5, 0.5], ["Au", "1a", 0, 0, 0], ["Ge", "1c", 0.5, 0.5, 0]], "relaxed_in": "r²SCAN", "starting_structure": "a calculated one from the Alexandria database"}, "values": {"sites": {"Au": {"isomer_shift_mm_per_s": null, "quadrupole_splitting_mm_per_s": -0.45, "Vzz_1e21_V_per_m2": -4.23, "asymmetry": 0, "Vzz_axis": "along c (towards a neighbouring Au)"}}}, "ground_state": {"method": "r²SCAN", "program": "dft", "energy_above_hull_meV_per_atom": 78, "magnetic_order": "none"}, "notes_on_the_results": {"notes": ["The parameters are for atoms at rest. Velocities are for the γ ray of 77.3 keV. The splitting has the sign of eQVzz, for the ground level's tabulated quadrupole moment Q of +547 mb (Stone, IAEA, INDC(NDS)-0833, 2021).", "At Au the isomer shift comes out as +6.32 mm/s.", "By Löwdin's projections in the DFT code, Au's d orbitals hold 9.72 electrons, and dxy + dx²−y² − (dxz + dyz)/2 − dz² is +0.01, with z along the axis of Vzz. These counts move charge from anions to cations, so they compare only between sites with like neighbours, and to about 0.03 electron. A positive imbalance makes Vzz more positive, but uneven p orbitals, which aren't counted, often outweigh it.", "The isomer shift is against a source in Pt, from the density at the nucleus by a straight line that is fitted to the measured shifts of 12 sites. It misses those by nearly a fifth of their range, so the shift isn't given as a value."]}, "run_times": {"this_property": ["r²SCAN single point with electric field gradients (4 atoms, 10,350 k-points): 2.0 min on 4 vCPUs (Intel Xeon).", "r²SCAN single point with electric field gradients on a coarser k-mesh as a check (4 atoms, 4,114 k-points): 40 s on 4 vCPUs (Intel Xeon).", "r²SCAN single point (4 atoms, 2,106 k-points): 32 s on 4 vCPUs (Intel Xeon).", "Together these used 13 vCPU-minutes."]}}